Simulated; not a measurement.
{"formula": "C19H30I2N5Rh", "space_group": "P1", "property": "spin–orbit splittings at the band edges", "method": {"name": "r²SCAN with spin–orbit coupling", "program": "dft", "known_error": "In our tests on 11 semiconductors with no atom heavier than tellurium, r²SCAN's split-off energies were typically 5% under the measured ones (in Carrier and Wei, arXiv:cond-mat/0403409), while its gaps are usually too narrow, and its spin splittings have had only one test against measurement (Sakano et al., arXiv:1205.3005)."}, "notes": ["The bands, and so the gap, were made self-consistent with spin–orbit coupling, with no atom moved.", "Coordinates of k are in the reciprocal axes of the conventional cell.", "The remaining notes are on the crystal's structure and ground state.", "In a crystal of molecules, the gap in r²SCAN+rVV10 was typically 35 to 45% narrower than by G₀W₀ in our tests.", "With spin–orbit coupling a gap in r²SCAN+rVV10 is usually too narrow, so it needn't be nearer the real one than the gap without."], "structure": {"cell": {"a": 7.579, "b": 8.305, "c": 10.546, "alpha": 68.13, "beta": 72.88, "gamma": 67.1}, "sites": [["N", "1a", 0, 0, 0], ["N", "1a", 0.0235, 0.3581, 0.572], ["N", "1a", 0.3467, 0.2323, 0.8069], ["N", "1a", 0.747, 0.2341, 0.0134], ["N", "1a", 0.7888, 0.5529, 0.6629], ["H", "1a", 0.1351, 0.8313, 0.2603], ["H", "1a", 0.1565, 0.1282, 0.504], ["H", "1a", 0.1902, 0.7516, 0.9773], ["H", "1a", 0.2221, 0.1136, 0.6557], ["H", "1a", 0.2557, 0.9435, 0.8607], ["H", "1a", 0.2619, 0.6263, 0.217], ["H", "1a", 0.3265, 0.9961, 0.0587], ["H", "1a", 0.347, 0.3419, 0.3624], ["H", "1a", 0.3884, 0.6424, 0.407], ["H", "1a", 0.4453, 0.8404, 0.2945], ["H", "1a", 0.4039, 0.3375, 0.5145], ["H", "1a", 0.4785, 0.7912, 0.0211], ["H", "1a", 0.5034, 0.4591, 0.9637], ["H", "1a", 0.518, 0.0098, 0.4057], ["H", "1a", 0.5719, 0.629, 0.2575], ["H", "1a", 0.5348, 0.6934, 0.7709], ["H", "1a", 0.5371, 0.096, 0.1356], ["H", "1a", 0.5594, 0.9936, 0.5651], ["H", "1a", 0.6006, 0.4463, 0.1013], ["H", "1a", 0.6127, 0.6751, 0.5036], ["H", "1a", 0.7334, 0.7825, 0.7197], ["H", "1a", 0.7355, 0.2043, 0.2792], ["H", "1a", 0.7718, 0.082, 0.6501], ["H", "1a", 0.773, 0.6347, 0.9476], ["H", "1a", 0.7661, 0.2056, 0.4368], ["H", "1a", 0.7731, 0.9651, 0.8287], ["H", "1a", 0.7872, 0.1902, 0.7615], ["H", "1a", 0.861, -0.0004, 0.3913], ["H", "1a", 0.8666, 0.7903, 0.1189], ["H", "1a", 0.9183, 0.4257, 0.3837], ["Rh", "1a", 0.0528, 0.3828, 0.8533], ["C", "1a", 0.1992, 0.8834, 0.9688], ["C", "1a", 0.1945, 0.2032, 0.5525], ["C", "1a", 0.2772, 0.7538, 0.2137], ["C", "1a", 0.3292, 0.8614, 0.0635], ["C", "1a", 0.3741, 0.256, 0.467], ["C", "1a", 0.4294, 0.7131, 0.2982], ["C", "1a", 0.5135, 0.1722, 0.7828], ["C", "1a", 0.5473, 0.0848, 0.4594], ["C", "1a", 0.6393, 0.4266, 0.9984], ["C", "1a", 0.6865, 0.0831, 0.087], ["C", "1a", 0.6923, 0.6579, 0.7616], ["C", "1a", 0.7222, 0.0983, 0.754], ["C", "1a", 0.7377, 0.125, 0.388], ["C", "1a", 0.7451, 0.5777, 0.5379], ["C", "1a", 0.7671, 0.5435, 0.8977], ["C", "1a", 0.8464, 0.9351, 0.0787], ["C", "1a", 0.8932, 0.4545, 0.4804], ["C", "1a", 0.9392, 0.1849, 0.9605], ["C", "1a", 0.9616, 0.4215, 0.6838], ["I", "1a", 0.1155, 0.37, 0.1073], ["I", "1a", 0.1712, 0.6922, 0.7004]], "relaxed_in": "r²SCAN+rVV10", "starting_structure": "a measured one from the Crystallography Open Database"}, "values": {"r²SCAN_gap_without_the_coupling_eV": 3.45, "r²SCAN_gap_with_the_coupling_eV": 3.3, "valence_top_at": "near k = (0.08, 0.04, −0.42)", "conduction_bottom_at": "near k = (0, 0.17, 0)", "valence_spin_splitting_meV": 16, "valence_spin_splitting_coefficient_α_eV_Å": 0.11, "conduction_spin_splitting_meV": 13, "conduction_spin_splitting_coefficient_α_eV_Å": 0.06}, "ground_state": {"method": "r²SCAN+rVV10", "program": "dft", "energy_above_hull_meV_per_atom": 148, "magnetic_order": "none"}, "notes_on_the_results": {"notes": ["Without the coupling, the valence edge at the zone-boundary point k = (0, 0, 0.5) has three levels within 233 meV. With it, the second pair of levels there lies 146 meV lower than the first, and the third 356 meV lower. The closest fit to one threefold level has a split-off energy of 231 meV. That doesn't count as a value, since without the coupling another level lies only 91 meV beyond them, and may be among those pairs.", "Without the coupling, the conduction edge isn't a threefold level that lies clear of the other bands, so it gets no split-off energy.", "Spins at the valence edge: the band's two branches lie 16 meV apart. The edge lies 0.076 Å⁻¹ from the zone-boundary point k = (0, 0, 0.5), where time reversal makes them meet, and 4.4 meV higher than the band there. Near that point they part by 2αk, with a linear coefficient α of 0.11 eV Å roughly along [3 0 1], under 0.05 roughly along [1 0 −1], and next to nothing at right angles to both. The spins keep mostly to one axis, along [0 3 −1]. Their component along it makes up 96% of their squared length, with each direction of k weighted by its splitting squared. But the spin–orbit field that splits the branches keeps less to one axis than the spins do, since they follow it more fully along some axes than along others. The field's share, which is the largest α² over the sum of α² along α's three principal axes, is 86%, and counts as the overall share. Rashba's pattern makes up 41% of the spins' squared length, with the same weights.", "Spins at the conduction edge: the band's two branches lie 13 meV apart. The edge lies 0.143 Å⁻¹ from Γ, where time reversal makes them meet, and 2.0 meV lower than the band there. Near Γ they part by 2αk, with a linear coefficient α of 0.06 eV Å roughly along [1 −3 0], under 0.05 roughly along [1 1 −3], and next to nothing at right angles to both. The spins mix Rashba's pattern with a radial one. Their component along any one axis makes up at most 82% of their squared length, with each direction of k weighted by its splitting squared. Rashba's pattern makes up 36% of the spins' squared length, with the same weights."]}, "run_times": {"this_property": ["r²SCAN single point, 2 runs (57 atoms): 18 s (18 k-points) and 56 s (80 k-points) on 16 vCPUs (Intel Xeon).", "r²SCAN single point with band energies, 2 runs (57 atoms, 18 k-points): 34 s (bands at 16 k-points) and 62 s (bands at 93 k-points) on 16 vCPUs (Intel Xeon).", "r²SCAN+SOC single point with band energies (57 atoms, 18 k-points, with a search for the band edges over many further k-points): 4.4 min on 16 vCPUs (Intel Xeon).", "Together these used 1.9 vCPU-hours."]}}